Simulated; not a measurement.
{"material": "amorphous Al₈₂Hf₁₈ oxide", "nominal_atomic_percent": {"Al": 31.66, "Hf": 6.95, "O": 61.39}, "how_its_cells_were_made": "The learned potential PET-MAD-S 1.6 cooled 6 melts of about 101 atoms (starting temperature 3000 to 3300 K) at 66 to 73 K/ps, with its pressure corrected to DFT's, to 45% of their starting temperature, and then to 300 K in a few ps. VASP, in r²SCAN+rVV10 without spin, then relaxed each glass's atoms and volume at 0 K. Springs kept the hot anions from pairing. So fast a quench leaves more disorder than a real glass has, and the composition may really crystallise or unmix.", "cell": "Number 1 of 6. One cell's values scatter about the glass's.", "atoms_in_the_cell": {"Al": 32, "Hf": 7, "O": 62}, "structure": {"method": "A learned potential's quench, last relaxed in r²SCAN+rVV10 by our DFT code.", "cubic_cell_side_angstrom": 10.396, "positions_angstrom": {"Al": [[2.61, 6.97, 1.89], [1.9, 8.11, 6.23], [4.24, 1.9, 8.41], [5.73, 9.91, 0.85], [8.7, 8.36, 7.07], [0.99, 5.65, 8.23], [2.21, 9.16, 3.14], [8.62, 5.03, 7.25], [2.79, 1.0, 0.56], [0.83, 10.04, 7.9], [6.55, 9.53, 4.12], [5.09, 1.85, 5.56], [4.79, 4.65, 4.79], [3.43, 6.11, 9.64], [9.96, 2.94, 4.97], [6.47, 8.02, 9.42], [2.41, 3.36, 6.25], [9.32, 4.37, 10.17], [7.04, 6.49, 5.31], [5.98, 4.72, 9.16], [9.53, 1.78, 7.19], [3.61, 9.21, 8.83], [0.87, 9.57, 0.49], [2.04, 1.59, 3.76], [8.45, 8.42, 2.14], [7.13, 2.66, 8.18], [1.34, 2.72, 8.94], [4.64, 1.0, 2.84], [4.5, 7.23, 4.36], [7.2, 3.29, 3.6], [4.51, 6.82, 7.26], [1.74, 4.51, 3.68]], "Hf": [[10.21, 2.39, 1.79], [6.36, 10.08, 7.16], [9.77, 9.85, 4.57], [8.53, 10.37, 10.2], [5.97, 5.81, 1.56], [9.41, 5.79, 3.15], [6.41, 2.57, 0.79]], "O": [[9.65, 4.55, 1.51], [5.5, 9.82, 2.64], [5.01, 8.88, 10.04], [5.76, 8.07, 7.62], [0.12, 3.1, 10.09], [9.41, 1.21, 5.57], [4.5, 1.25, 1.03], [7.87, 5.22, 4.42], [3.46, 7.93, 3.18], [1.71, 3.02, 2.7], [6.4, 1.7, 6.85], [1.03, 0.99, 0.86], [9.63, 5.35, 8.69], [6.6, 0.7, 10.23], [1.01, 6.78, 6.94], [7.79, 9.3, 5.85], [10.17, 9.24, 6.68], [3.85, 2.49, 6.78], [8.92, 2.81, 3.54], [7.71, 3.65, 9.86], [1.4, 9.04, 4.71], [5.27, 4.31, 0.43], [3.84, 1.81, 4.23], [8.28, 6.69, 6.62], [9.32, 3.48, 6.64], [9.63, 9.34, 1.21], [6.2, 7.8, 4.41], [0.4, 0.76, 3.4], [9.58, 7.75, 3.56], [5.53, 0.05, 5.28], [3.03, 4.48, 4.99], [8.36, 1.34, 8.39], [0.16, 4.6, 4.46], [7.26, 8.86, 0.69], [3.4, 7.48, 8.54], [4.49, 5.35, 8.38], [7.01, 4.19, 2.11], [5.91, 3.33, 4.87], [2.34, 9.42, 7.39], [6.22, 1.94, 2.77], [4.59, 0.19, 8.14], [5.44, 5.9, 5.88], [7.04, 4.4, 7.65], [1.6, 3.99, 7.68], [6.55, 6.33, 9.9], [2.88, 2.14, 9.51], [7.82, 8.99, 8.53], [2.85, 0.33, 2.64], [1.53, 5.9, 2.7], [7.81, 6.73, 2.05], [8.57, 1.62, 1.02], [1.6, 8.42, 1.64], [3.96, 6.5, 0.88], [10.36, 9.64, 9.33], [8.09, 9.76, 3.33], [2.54, 9.88, 10.07], [0.71, 1.42, 7.87], [1.77, 5.69, 9.77], [1.34, 2.42, 5.25], [4.87, 5.7, 3.38], [5.59, 2.78, 9.05], [3.53, 7.45, 5.84]]}}, "density": {"method": "The volume that VASP's r²SCAN+rVV10 gave after the learned potential's quench.", "known_error": "It was 4% from the measured density (root mean square) in 45 oxide glasses and dense films.", "g_per_cm3": 4.59}, "thermal_conductivity": {"method": "Calculated by the harmonic theory of Allen and Feldman, in r²SCAN+rVV10 without spin, by our plane-wave PAW DFT code. That relaxed the cell's atoms again at its volume, to 0.003 eV/Å, and found its force constants by perturbation theory, at 500 eV and Γ. They were interpolated to 4×4×4 wavevectors, with the long-ranged forces of the Born charges. A mode's diffusivity sums its couplings to the others by the heat flux, and we gave that sum's delta function a Gaussian's standard deviation of 1.5 meV, which is four spacings of the lower half of the modes. The modes have Bose–Einstein statistics, and the structure is frozen at every temperature. Anharmonicity, the long free paths of sound waves, any electrons' heat and a film's interfaces are left out.", "known_error": "It usually reads low, and it failed its check on films. For about 55 bulk oxide glasses at room temperature, it gave a median 0.8 of the measured value, and 0.65 to 1.1 for eight in ten. About a quarter of those were measured as diffusivities, which we multiplied by our own heat capacities. For 19 oxide and nitride films the median was 0.8 too, but that range was 0.5 to 1.6, and it predicted the changes between one laboratory's films no better than assuming none. In–Zn and In–Ga–Zn oxides read 0.45 to 0.75, and no oxide of Hf or Zr could be checked. Other temperatures are nearly unchecked, and the cold values can be much lower still, as Si₃N₄'s was at 100 K.", "at_300_k_w_per_m_k": 1.16, "along_x_y_and_z_at_300_k_w_per_m_k": [1.22, 1.1, 1.16], "by_temperature_w_per_m_k": {"100 K": 0.421, "150 K": 0.679, "200 K": 0.885, "250 K": 1.04, "300 K": 1.16, "400 K": 1.31, "500 K": 1.4, "600 K": 1.45}}, "dielectric_response": {"method": "Perturbation theory in r²SCAN+rVV10 by our DFT code, on a shifted 2×2×2 mesh, with the ions' part from the harmonic modes at Γ. One soft mode can dominate that part in a cell.", "known_error": "These weren't themselves checked against measurements. In 356 oxide cells both constants were a median 2% above those of a method in VASP, whose static constant erred by about 25% against measured oxides. That one was 1.6 to 1.8 times too high for five of nine films with much La or Zr, and only 0.4 to 0.6 of the four highest measured constants, those of Nb₂O₅, SrTa₂O₆, LaLuO₃ and a bismuth borate.", "electronic_dielectric_constant": 3.12, "static_dielectric_constant": 10.4, "mean_born_charges_e": {"Al": 2.8, "Hf": 4.6, "O": -1.96}}, "run_times": ["r²SCAN+rVV10 relaxation, perturbation theory with a field and Allen–Feldman sums in our DFT code (101 atoms): 500 s on 16 vCPUs (AMD EPYC)."]}